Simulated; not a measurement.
{"series": "Crystals of Pt with 1 ligand bound by 2 N, 1 ligand bound by 2 O", "what_changes": "the ligands, or the crystal's form", "about": "These values are gathered from the members' own records, and the series may have further members that aren't given here. A pair of members is compared in the methods that have both. The methods disagree on it if two put it in opposite orders, each by more than any stated margin, and it's otherwise too close to tell if one is within that margin. Signs are counted likewise. A percentage is null where the mean size is within the margin. Agreement between methods doesn't show that they're right.", "quantities": [{"quantity": "the static energy of sublimation, in kJ/mol", "methods_and_checks": ["Plane-wave PAW DFT in VASP 6.6.1, at 520 eV, without spin–orbit coupling. rev-vdW-DF2 relaxed the crystal, with its cell and in its starting symmetry unless a mode at Γ proved clearly unstable, and the free molecule. r²SCAN-D4, r²SCAN+rVV10 and, in all but the dearest crystals, PBE0-D4 are single points on those structures. The compound is taken to stay this crystal and to evaporate whole: melting, other crystal forms, the loss of a ligand and decomposition weren't calculated, so a value doesn't show that it can be sublimed. In a check against measurements, rev-vdW-DF2 met our marks for enthalpies and temperatures, but missed our mark for changes between like compounds. They're mostly halides, carbonyls, cyclopentadienyls and β-diketonates, with no amide or alkoxide. Some vibrations, single points and gases' shapes were redone after its first scores. On 69 measured crystals the enthalpy's mean error was 13% in rev-vdW-DF2, 13% in r²SCAN-D4, 19% in r²SCAN+rVV10 and 11% in PBE0-D4, with biases of +8%, +3%, +17% and +3%. Part of that is the measurements', as two of one compound differ by 13% on average, in the 39 that have several. In rev-vdW-DF2 the change between 92 like pairs was off by 14 kJ/mol (81% of its mean size), with the right sign in 40 of the 53 changes of 10 kJ/mol or more. On 29, the kelvins at which a measured pressure is reached were off by 8%, 12%, 8% and 12%, in that order of methods, and the pressures by a mean 1.0, 1.6, 1.0 and 1.7 powers of ten. For the 16 metal-organics, hypothetical packings included, log10 of the calculated pressure over the measured one averaged +1.2, +1.9, +0.1 and +2.4, and 9 M(acac)3's entropies of sublimation were 12 to 20% too high, which r²SCAN+rVV10's high enthalpies offset. Hypothetical packings were off by 24% in 25 enthalpies and 15% in 6 temperatures, in rev-vdW-DF2. The worst temperature, ZrBr4's, was off by -44%."], "members": [{"member": "Pt(C11H11N2)(acac) (C11H11N2 is Cc1cc(C)c(-c2ccccn2)[n-]1; acac is CC(=O)C=C(C)[O-]) in P2_1/c, hypothetical, packed as its analogue in COD 7104236", "rev-vdW-DF2": 148.5, "r²SCAN-D4": 143.6, "r²SCAN+rVV10": 157.4, "PBE0-D4": 143.2}, {"member": "Pt(C11H5F6N2)(hfac) (C11H5F6N2 is FC(F)(F)c1cc(C(F)(F)F)c(-c2ccccn2)[n-]1; hfac is FC(F)(F)C(=O)C=C([O-])C(F)(F)F) in P-1, hypothetical, packed as its analogue in COD 7104239", "rev-vdW-DF2": 141.0, "r²SCAN-D4": 142.0, "r²SCAN+rVV10": 166.0, "PBE0-D4": 133.8}], "agreement": {"margin": 2.0, "all methods": {"on_each_member's_sign": {"agree": 2, "disagree": 0}, "on_each_pair's_order": {"agree": 0, "disagree": 1}}, "r²SCAN-D4 against rev-vdW-DF2": {"on_each_member's_sign": {"agree": 2, "disagree": 0}, "on_each_pair's_order": {"agree": 0, "disagree": 0, "too_close_to_tell": 1}, "mean_difference": -1.95, "mean_absolute_difference_as_percent_of_the_mean_size": 2.0, "mean_absolute_difference_in_changes_between_members_as_percent_of_their_mean_size": 78.7}, "r²SCAN+rVV10 against rev-vdW-DF2": {"on_each_member's_sign": {"agree": 2, "disagree": 0}, "on_each_pair's_order": {"agree": 0, "disagree": 1}, "mean_difference": 17.0, "mean_absolute_difference_as_percent_of_the_mean_size": 11.7, "mean_absolute_difference_in_changes_between_members_as_percent_of_their_mean_size": 214.7}, "PBE0-D4 against rev-vdW-DF2": {"on_each_member's_sign": {"agree": 2, "disagree": 0}, "on_each_pair's_order": {"agree": 1, "disagree": 0}, "mean_difference": -6.25, "mean_absolute_difference_as_percent_of_the_mean_size": 4.3, "mean_absolute_difference_in_changes_between_members_as_percent_of_their_mean_size": 25.3}}}]}